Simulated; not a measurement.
{"formula": "CsNaIn2I4", "space_group": "P2/m", "property": "spin–orbit splittings at the band edges", "method": {"name": "r²SCAN with spin–orbit coupling", "program": "dft", "known_error": "In our tests on 11 semiconductors with no atom heavier than tellurium, r²SCAN's split-off energies were typically 5% under the measured ones (in Carrier and Wei, arXiv:cond-mat/0403409), while its gaps are usually too narrow, and its spin splittings have had only one test against measurement (Sakano et al., arXiv:1205.3005)."}, "notes": ["The bands, and so the gap, were made self-consistent with spin–orbit coupling, with no atom moved.", "The crystal has an inversion, which with time reversal keeps every level twofold, so no band's spins are split.", "Coordinates of k are in the reciprocal axes of the conventional cell.", "The remaining notes are on the crystal's structure and ground state.", "The gap of a halide in r²SCAN+rVV10 is typically 25 to 35% too narrow, by our tests."], "values": {"r²SCAN_gap_without_the_coupling_eV": 2.15, "r²SCAN_gap_with_the_coupling_eV": 2.1, "valence_top_at": "zone-boundary point k = (0, 0.5, 0.5)", "conduction_bottom_at": "zone-boundary point k = (0.5, 0, 0)", "valence_spin_splitting_meV": 0, "valence_spin_splitting_coefficient_α_eV_Å": 0, "conduction_spin_splitting_meV": 0, "conduction_spin_splitting_coefficient_α_eV_Å": 0}, "structure": {"cell": {"a": 8.567, "b": 4.92, "c": 8.715, "beta": 108.9}, "sites": [["Cs", "1a", 0, 0, 0], ["Na", "1f", 0, 0.5, 0.5], ["In", "1e", 0.5, 0.5, 0], ["In", "1g", 0.5, 0, 0.5], ["I", "2m", 0.2453, 0, 0.7274], ["I", "2n", 0.2579, 0.5, 0.2794]], "relaxed_in": "r²SCAN+rVV10", "starting_structure": "a calculated one from the Alexandria database"}, "ground_state": {"method": "r²SCAN+rVV10", "program": "dft", "energy_above_hull_meV_per_atom": 96, "magnetic_order": "none"}, "notes_on_the_results": {"notes": ["Without the coupling, neither edge is a threefold level that lies clear of the other bands, so no split-off energy is given."]}, "run_times": {"this_property": ["r²SCAN single point, 2 runs (8 atoms): 13 s (32 k-points) and 32 s (120 k-points) on 4 vCPUs (Intel Xeon).", "r²SCAN single point with band energies, 3 runs (8 atoms, 32 k-points): from 18 s (bands at 10 k-points) to 47 s (bands at 70 k-points) on 4 vCPUs (Intel Xeon), summing to 91 s.", "r²SCAN+SOC single point with band energies (8 atoms, 32 k-points, with a search for the band edges over many further k-points): 12 s on 16 vCPUs (Intel Xeon).", "Together these used 12 vCPU-minutes."]}}